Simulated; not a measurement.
{"formula": "ScCrC2", "space_group": "P6_3/mmc", "property": "altermagnetism and spin splitting", "method": {"name": "r²SCAN", "program": "dft", "known_error": "Its classing of a given order agreed with a second analysis for all 137 antiferromagnets in our tests, so it is as sure as the calculated order and structure."}, "notes": ["The remaining notes are on the crystal's structure and ground state.", "r²SCAN puts the magnetic metals Cr, Fe and Co too low in energy beside many of their compounds, so one that has been made can seem unstable, most of all where that element is among its competing phases.", "r²SCAN can give a metal moments that are too large, or that the real one lacks, and can choose the wrong order."], "structure": {"cell": {"a": 3.266, "c": 9.007}, "sites": [["Sc", "2a", 0, 0, 0], ["Cr", "2c", "1/3", "2/3", 0.25], ["C", "4f", "1/3", "2/3", 0.6651]], "relaxed_in": "r²SCAN", "starting_structure": "a calculated one from the Materials Project"}, "values": {"is_altermagnet": false, "largest_spin_moment_within_a_sphere_μB": 1.2}, "ground_state": {"method": "r²SCAN", "program": "dft", "energy_above_hull_meV_per_atom": 1, "magnetic_order": "antiferromagnetic"}, "notes_on_the_results": {"notes": ["In the calculated order, spins are opposed in 2/3 of the Cr–Cr pairs at 3.27 Å. The real crystal's pattern can be another.", "It isn't an altermagnet, since a translation takes one spin's atoms to the other's, which makes the two spins' bands the same at every k-point. None of the orders that were searched is one.", "The remaining notes are on the crystal's structure and ground state.", "The crystal's relaxation began in space group Pmmn with 16 atoms in the primitive cell, and ended within 0.03 Å of the higher symmetry of space group P6_3/mmc."]}}